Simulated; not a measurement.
{"formula": "Mg2CdSeS2", "space_group": "Cmc2_1", "property": "point defect", "of": {"defect": "Cd vacancy"}, "method": {"name": "HSE06 supercell at one k-point, with the atoms held where r²SCAN+rVV10 left them after a search in PBEsol, and corrected for its size", "program": "VASP 6.6.1, with our DFT code for the band gap and the permittivities, and pydefect 0.10.1 for the correction", "known_error": "This sort of defect wasn't checked systematically, but donors' levels deeper than 0.1 eV were 0.3 eV from measured ones on average, and anion vacancies' 0.5 eV."}, "notes": ["Charges from +4 to −2 were calculated, in a supercell of 48 atoms whose images lie 9.7 Å apart. There, at one mean-value k-point, away from Γ, VASP relaxed 48 defect structures with PBEsol, and then, with r²SCAN+rVV10, the best at each charge that the defect held. A relaxation stops, often at its first step in the second functional, once it is predicted to gain under 4 meV more in the first or 8 meV in the second, and that gain is counted. One that runs out of steps may have up to 50 meV left. The size correction (after Kumagai and Oba) uses a static permittivity of 7.0 to 7.7 by axis.", "VASP then ran HSE06 on six of the defect's structures and on the perfect cell, with the atoms held. Those are the states that were stable in r²SCAN or might become so, and the hybrid hasn't tested any other charge. The valence-band top is the perfect cell's highest level, moved by r²SCAN's step from its k-point to the true top, and the gap of 3.4 eV is HSE06's by our DFT code.", "The remaining notes are on the crystal's structure and ground state.", "The gap in r²SCAN+rVV10 is typically 20 to 30% too narrow, by our tests."], "caution": "Some of these results are doubtful; see the notes after them.", "structure": {"cell": {"a": 12.379, "b": 7.112, "c": 6.644}, "sites": [["Mg", "8b", 0.1739, 0.1601, 0], ["Cd", "4a", 0, 0.3201, 0.4829], ["Se", "4a", 0, 0.3205, 0.8823], ["S", "8b", 0.1735, 0.1604, 0.3684]], "relaxed_in": "r²SCAN+rVV10", "starting_structure": "a calculated one from the Alexandria database"}, "values": {"host_band_gap_eV": 3.44, "stable_charges": [2, 0, -1, -2], "transition_levels": [{"charges": "+2/0", "above_valence_band_eV": 1.18, "below_conduction_band_eV": 2.26}, {"charges": "0/-1", "above_valence_band_eV": 1.49, "below_conduction_band_eV": 1.94}, {"charges": "-1/-2", "above_valence_band_eV": 1.63, "below_conduction_band_eV": 1.8}]}, "ground_state": {"method": "r²SCAN+rVV10", "program": "our DFT code", "energy_above_hull_meV_per_atom": 59, "magnetic_order": "none"}, "notes_on_the_results": {"notes": ["As the Fermi level rises through the gap, the defect's charge goes from +2 to 0, then −1, then −2. (+2/0) lies 1.18 eV above the valence-band top and 2.26 eV below the conduction-band bottom. It takes more than one electron at once (negative U), and there the charge +1 lies 0.40 eV higher. (0/−1) lies 1.49 eV above the valence-band top and 1.94 eV below the conduction-band bottom. (−1/−2) lies 1.63 eV above the valence-band top and 1.80 eV below the conduction-band bottom.", "Counting from the valence-band top, the study from r²SCAN+rVV10's energies, in the same gap, has (+2/0) at 1.10 eV; (0/−1) at 1.23 eV; (−1/−2) at 1.68 eV.", "At a charge of −2, its 2 nearest S (at first 2.55 Å away) move by under 0.05 Å on average, and its 2 nearest Se (at first 2.65 Å away) move about 0.2 Å inwards. At a charge of −1, with one unpaired electron and 86% of the atoms' spin on two Se, its 2 nearest S (at first 2.55 Å away) move about 0.05 Å inwards, and its 2 nearest Se (at first 2.65 Å away) move about 0.2 Å inwards. At a charge of 0, one Se atom nearby moves 1.2 Å towards the site, and then has 1 Se at 2.45 Å and 2 Mg at 2.73 Å, while one other Se atom moves 0.6 Å. At a charge of +2, one Se atom nearby moves 3.3 Å, into the empty site, and then has 1 Se at 2.50 Å and 2 S at 2.50 Å.", "At a charge of 0 at least one starting structure didn't settle, or rearranged the whole cell, and is left out. At a charge of 0 or above, the vacancy's holes can bond the anions around it in many ways. So further starting structures brought those anions together, or moved one towards the empty site. The most promising new structures, if any, were also relaxed in r²SCAN+rVV10, and count where it finds them clearly lower. A still lower one isn't ruled out.", "At a charge of +2 it has in effect become Se on Cd's site beside a vacancy of Se. No barrier to that change was calculated, so a plain vacancy may persist, with other levels. Only the nearest neighbours are listed, so longer bonds may be left out.", "The charge −1 is stable by only 0.07 eV, which is within this method's error, so it may not be stable at all. HSE06 often makes so wide a gap too narrow, by a few tenths of an eV or, in the widest, by over 2 eV, so levels may lie further from one edge or both than is given, and one just inside the true gap may be missed."]}, "run_times": {"this_property": ["Our DFT code, r²SCAN single point, 2 runs (12 atoms): 8 s (36 k-points) and 43 s (128 k-points) on 4 vCPUs.", "Our DFT code, r²SCAN single point with band energies, 3 runs (12 atoms): from 18 s (36 k-points, bands at 4 k-points) to 36 s (36 k-points, bands at 63 k-points) on 4 vCPUs (Intel Xeon), summing to 77 s.", "Our DFT code, HSE06 single point with band energies (12 atoms, 36 k-points, bands at 1 k-point): 70 s on 16 vCPUs (Intel Xeon).", "Our DFT code, r²SCAN DFPT Γ-point phonons, permittivity and Born charges with their ground state (12 atoms, 72 k-points, further k-points of its own for the field's response): 35 s on 16 vCPUs (AMD EPYC).", "pydefect, finite-size charge corrections, 49 runs: 2 to 4 s each on 4 vCPUs, summing to 1.9 min.", "Its runs, timed or not, include those on the perfect crystal, and the semilocal search for the defect's structures."]}}